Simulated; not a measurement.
{"formula": "Ga4SnO7", "space_group": "Pmn2_1", "property": "point defect", "of": {"defect": "In on Sn's site"}, "method": {"name": "DD-RSH-CAM supercell at one k-point, with the atoms held where r²SCAN left them after a search in PBEsol, and corrected for its size", "program": "VASP 6.6.1, with our DFT code for the band gap and the permittivities, and pydefect 0.10.1 for the correction", "known_error": "Seventeen donors' levels were 0.19 eV from measured ones on average, but the six deeper than 0.1 eV were 0.4 off and the worst 1.7."}, "notes": ["Charges from +1 to −1 were calculated, in a supercell of 96 atoms whose images lie 10.7 Å apart. There, at one mean-value k-point, away from Γ, VASP relaxed eight defect structures with PBEsol, and then, with r²SCAN, the best at each charge that the defect held. A relaxation stops, often at its first step in the second functional, once it is predicted to gain under 4 meV more in the first or 8 meV in the second, and that gain is counted. One that runs out of steps may have up to 50 meV left. The size correction (after Kumagai and Oba) uses a static permittivity of 6.7 to 10.3 by axis.", "VASP then ran DD-RSH-CAM on three of the defect's structures and on the perfect cell, with the atoms held. Those are the states that were stable in r²SCAN or might become so, and the hybrid hasn't tested any other charge. The valence-band top is the perfect cell's highest level, moved by r²SCAN's step from its k-point to the true top, and the gap of 5.2 eV is DD-RSH-CAM's by our DFT code. These values leave out spin–orbit coupling, which hardly changes the ground state's gap. DD-RSH-CAM's share of exact exchange falls from 100% at short range to 28% at long range, which is the inverse of the crystal's electronic permittivity, and is half way between at 0.4 Å.", "Only the nearest neighbours are listed, so longer bonds may be left out.", "In our tests on nine oxides of Zn, Cd or main-group metals, DD-RSH-CAM's gap was always wider than the measured one, by 0.7 eV on average. So this gap may be too wide, and levels may lie nearer one edge or both than is given.", "The remaining notes are on the crystal's structure and ground state.", "The gap in r²SCAN is typically 20 to 30% too narrow, by our tests."], "values": {"host_band_gap_eV": 5.17, "stable_charges": [1, 0, -1], "transition_levels": [{"charges": "+1/0", "above_valence_band_eV": 1.68, "below_conduction_band_eV": 3.49}, {"charges": "0/-1", "above_valence_band_eV": 3.07, "below_conduction_band_eV": 2.1}]}, "structure": {"cell": {"a": 12.953, "b": 5.329, "c": 5.065}, "sites": [["Ga", "4b", 0.1195, 0.1704, 0], ["Ga", "4b", 0.2441, 0.681, 0.0185], ["Sn", "2a", 0, 0.6689, 0.3467], ["O", "2a", 0, 0.329, 0.1061], ["O", "4b", 0.1188, 0.8344, 0.0965], ["O", "4b", 0.1425, 0.1784, 0.651], ["O", "4b", 0.2253, 0.3591, 0.1608]], "relaxed_in": "r²SCAN", "starting_structure": "a calculated one from the Alexandria database"}, "ground_state": {"method": "r²SCAN", "program": "our DFT code", "energy_above_hull_meV_per_atom": 95, "magnetic_order": "none"}, "notes_on_the_results": {"notes": ["As the Fermi level rises through the gap, the defect's charge goes from +1 to 0, then −1. (+1/0) lies 1.68 eV above the valence-band top and 3.49 eV below the conduction-band bottom. (0/−1) lies 3.07 eV above the valence-band top and 2.10 eV below the conduction-band bottom.", "Counting from the valence-band top, the study from r²SCAN's energies, in HSE06's gap of 3.9 eV, has (+1/0) at 1.23 eV; (0/−1) at 2.16 eV. That puts (+1/0) 2.67 eV and (0/−1) 1.74 eV below HSE06's conduction-band bottom.", "At a charge of −1, it has 3 O at 2.39 Å, where Sn had 3 O at 2.18 Å, and lies 0.3 Å off the site. At a charge of 0, with one unpaired electron and 65% of the atoms' spin on one In, it has 3 O at 2.16 Å, where Sn had 3 O at 2.18 Å. At a charge of +1, it has 5 O at 2.06 to 2.40 Å, where Sn had 3 O at 2.18 Å, and lies 0.5 Å off the site, and 2 O atoms have moved 0.9 Å towards the defect's site."]}, "run_times": {"this_property": ["Our DFT code, r²SCAN DFPT permittivity and Born charges with their ground state (24 atoms, 36 k-points, further k-points of its own for the field's response): 29 s on 16 vCPUs (AMD EPYC).", "Our DFT code, RPA@r²SCAN dielectric matrix at one q-point with its ground state (24 atoms, 4 k-points, 1,458 empty bands, 150 eV screening cutoff): 2.7 min on 16 vCPUs (AMD EPYC).", "Our DFT code, DD-RSH-CAM single point (24 atoms, 18 k-points): 94 s on 16 vCPUs (Intel Xeon).", "Our DFT code, DD-RSH-CAM's screened stand-in single point with band energies (24 atoms, 18 k-points, bands at 1 k-point): 2.1 min on 16 vCPUs (AMD EPYC).", "Our DFT code, r²SCAN single point (24 atoms, 36 k-points): 19 s on 4 vCPUs (AMD EPYC).", "Our DFT code, HSE06 single point with band energies (24 atoms, 18 k-points, bands at 1 k-point): 94 s on 16 vCPUs (AMD EPYC).", "Our DFT code, r²SCAN single point with band energies (24 atoms, 64 k-points, bands at 4 k-points): 26 s on 4 vCPUs (AMD EPYC).", "Our DFT code, r²SCAN DFPT Γ-point phonons, permittivity and Born charges with their ground state (24 atoms, 36 k-points, further k-points of its own for the field's response): 2.2 min on 16 vCPUs (AMD EPYC).", "pydefect, finite-size charge corrections, 9 runs: 2 to 3 s each on 4 vCPUs, summing to 20 s.", "Its runs, timed or not, include those on the perfect crystal, and the semilocal search for the defect's structures."]}}